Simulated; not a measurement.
{"formula": "Sc5AuGa4", "space_group": "P4/mmm", "property": "orbital make-up of the electronic states", "method": {"name": "r²SCAN, with Löwdin's projections of the states", "program": "our DFT code", "known_error": "In our tests on 61 crystals, our DFT code and VASP agreed within 0.05 eV on a centre and 1 point on a share nine times in ten, but another choice of orbitals often changes a share by 10 to 60% of itself, and typically moves a centre by 0.1 eV, or by 0.3 for an early metal's d and 0.7 for a metal's p."}, "notes": ["Our DFT code projects the states on free atoms' orbitals, made orthogonal by Löwdin's method, and our own script averages over energy, so counts and shares are approximate.", "A shell's centre is the mean energy of the middle 80% of its filled states, over all its element's atoms, and its marks are the means around their 10% and 90% points. Its count includes its share of the bonds, so a formally empty shell has one too.", "Energies are from the Fermi level, and states are counted down to −12 eV, or −17 for Sc 3d, Ga 4s and Ga 4p. A shell may have gaps between its marks, so its centre is a mean and needn't be a level. Weight in a distant band can pull a mark far out, and the centre too.", "Densities of states are of both spins, and are converged to about 5%, except beside narrow peaks and in dips. Those at the Fermi level are averaged over about 0.1 eV, so beside a steep edge they take in its tail.", "The rest of the states lies in shells that aren't named, such as most elements' outer s, or in no orbital, as between the atoms. Most metals' empty p shells aren't projected on, so their neighbours' counts and shares take in part of that weight.", "The d shell of Sc is wide enough to take in part of the neighbours' states, so its weight in the filled states and at the Fermi level can be too high.", "These states are calculated without spin–orbit coupling, which would split Au 5d."], "values": {"filled_shells": {"Sc 3d": {"electrons_per_atom": 1.9, "centre_eV": -2.18, "lower_mark_eV": -6.1, "upper_mark_eV": -0.3}, "Au 5d": {"electrons_per_atom": 9.6, "centre_eV": -5.31, "lower_mark_eV": -6.0, "upper_mark_eV": -4.3}, "Ga 4s": {"electrons_per_atom": 1.2, "centre_eV": -6.82, "lower_mark_eV": -8.6, "upper_mark_eV": -3.5}, "Ga 4p": {"electrons_per_atom": 2.4, "centre_eV": -2.78, "lower_mark_eV": -6.4, "upper_mark_eV": -0.9}}, "states_at_the_fermi_level_per_eV_per_atom": 0.51, "mean_states_per_eV_per_atom_in_ranges_from_the_fermi_level": {"−1.5 to 0 eV": 0.47, "−0.3 to 0 eV": 0.39, "0 to 0.3 eV": 0.71, "0 to 1.5 eV": 1.15}, "shares_at_the_fermi_level_percent": {"Sc 3d": 72, "Ga 4p": 14, "Au 5d": 3, "Ga 4s": 3, "the rest": 9}, "states_at_the_fermi_level_per_eV_per_atom_of_its_element": {"Sc 3d": 0.72, "Au 5d": 0.15, "Ga 4s": 0.036, "Ga 4p": 0.17}}, "structure": {"cell": {"a": 3.366, "c": 16.62}, "sites": [["Sc", "1a", 0, 0, 0], ["Sc", "2g", 0, 0, 0.1985], ["Sc", "2g", 0, 0, 0.3984], ["Au", "1d", 0.5, 0.5, 0.5], ["Ga", "2h", 0.5, 0.5, 0.099], ["Ga", "2h", 0.5, 0.5, 0.2976]], "relaxed_in": "r²SCAN", "starting_structure": "a calculated one from the Alexandria database"}, "ground_state": {"method": "r²SCAN", "program": "our DFT code", "energy_above_hull_meV_per_atom": 42, "magnetic_order": "none"}, "notes_on_the_results": {"notes": ["Within 1.5 eV of the Fermi level the density of states, per eV and atom and averaged over about 0.1 eV, is highest (1.50) at +0.85 eV. Within 1.5 eV of the Fermi level it is lowest (0.37) at −0.20 eV."]}, "run_times": {"this_property": ["Our DFT code, r²SCAN single point with density of states (10 atoms, 363 k-points, 1,600-point k-mesh for the density of states): 19 s on 16 vCPUs (AMD EPYC)."]}}